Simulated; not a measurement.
{"formula": "Fe5Al2SiB2", "space_group": "Pm", "property": "Bader charges", "method": {"name": "r²SCAN, with Bader's analysis of the density", "program": "our DFT code", "known_error": "In our tests on over 100 crystals, our DFT code's and VASP's mean charges of an element differed by 0.01 e in the median, and by about 0.3 e at most, in perchlorates, where our DFT code's match a calculation with all the electrons."}, "notes": ["Sites are numbered by element in the order of the structure's list, and are given only where an element's atoms differ by 0.05 e or more.", "A Bader charge is not an oxidation state: in a salt it's usually smaller, and in an alloy it also counts how the atoms share the space.", "Our own script averages the atoms' charges, and gives any maximum of the density on a bond between two like atoms of a non-metal or metalloid to those atoms.", "Electrons between the atoms, as in an electride, count as an atom's unless the density has a maximum there.", "The remaining notes are on the crystal's structure and ground state.", "r²SCAN puts the magnetic metals Cr, Fe and Co too low in energy beside many of their compounds, so one that has been made can seem unstable, most of all where that element is among its competing phases.", "r²SCAN can give a metal moments that are too large, or that the real one lacks, and can choose the wrong order."], "caution": "The crystal's structure or ground state is in some doubt; see the notes after the results.", "structure": {"cell": {"a": 8.523, "b": 2.761, "c": 8.6, "beta": 90.19}, "sites": [["Fe", "1a", 0, 0, 0], ["Fe", "1a", 0.0465, 0, 0.2964], ["Fe", "1a", 0.1412, 0, 0.586], ["Fe", "1a", 0.2632, 0, 0.8593], ["Fe", "1a", 0.342, 0, 0.3558], ["Fe", "1a", 0.4989, 0, 0.0787], ["Fe", "1a", 0.5494, 0, 0.785], ["Fe", "1a", 0.6395, 0, 0.4933], ["Fe", "1a", 0.7633, 0, 0.2115], ["Fe", "1a", 0.8437, 0, 0.7185], ["Al", "1b", 0.235, 0.5, 0.1377], ["Al", "1b", 0.4058, 0.5, 0.5914], ["Al", "1b", 0.7387, 0.5, 0.9377], ["Al", "1b", 0.8885, 0.5, 0.4785], ["Si", "1b", 0.0449, 0.5, 0.7819], ["Si", "1b", 0.5485, 0.5, 0.2988], ["B", "1b", 0.1799, 0.5, 0.4147], ["B", "1b", 0.4357, 0.5, 0.915], ["B", "1b", 0.6777, 0.5, 0.6617], ["B", "1b", 0.9358, 0.5, 0.1617]], "relaxed_in": "r²SCAN", "starting_structure": "a calculated one from the Alexandria database"}, "values": {"mean_charges_e": {"Fe": -0.5, "Al": 2.05, "Si": 0.11, "B": -0.86}, "charges_of_unlike_sites_e": {"Fe1": -0.3, "Fe2": -0.73, "Fe3": -0.31, "Fe4": 0.05, "Fe5": -1.02, "Fe6": -0.2, "Fe7": -0.77, "Fe8": -0.69, "Fe9": -0.01, "Fe10": -0.99, "Al1": 2.0, "Al2": 2.1, "Al3": 2.02, "Al4": 2.09, "B1": -0.88, "B2": -0.81, "B3": -0.91, "B4": -0.84}, "mean_basin_volumes_Å3": {"Fe": 12.3, "Al": 5.3, "Si": 11.3, "B": 8.9}}, "ground_state": {"method": "r²SCAN", "program": "our DFT code", "energy_above_hull_meV_per_atom": 85, "magnetic_order": "ferrimagnetic", "kind_of_order_is_decided_in_this_method": false}, "notes_on_the_results": {"notes": ["The remaining notes are on the crystal's structure and ground state.", "The crystal's relaxation began in space group P4/mbm with 20 atoms in the primitive cell, and didn't keep that symmetry.", "The magnetic order is undecided, since the lowest states are too close to rank with confidence."]}, "run_times": {"this_property": ["Our DFT code, r²SCAN single point with Bader charges (20 atoms, 416 k-points, spin-polarised): 4.9 min on 16 vCPUs (AMD EPYC)."]}}